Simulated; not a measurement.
{"formula": "RuSbAs", "space_group": "P2_1/c", "property": "refractive index and optical absorption", "method": {"name": "r²SCAN by independent particles, moved to HSE06's gap, without excitons, local fields, phonons or spin–orbit coupling", "program": "dft", "known_error": "In our tests on 54 crystals with direct gaps over 1.2 eV, it missed the refractive index measured below the gap by 3% on average, while Abbe numbers were about a quarter too high, and absorption near the edge was often only half the measured."}, "notes": ["If p, d or f levels of Sb form a band edge, spin–orbit coupling mixes them, which can brighten a weak or forbidden transition, though not one that parity forbids, and can shrink the spread between polarisations.", "The onsets share the error of HSE06's gap. In our tests on 13 compounds of Ru, Rh or Os without moments, to which it gave under 2.3 eV, HSE06's gap was always wider than the measured one, by 0.35 eV on average.", "Coordinates of k are in the reciprocal axes of the conventional cell."], "caution": "Some of these results are doubtful; see the notes after them.", "structure": {"cell": {"a": 6.205, "b": 6.464, "c": 6.505, "beta": 118.49}, "sites": [["Ru", "4e", 0.2368, 0.0066, 0.4916], ["Sb", "4e", 0.335, 0.6342, 0.6668], ["As", "4e", 0.1575, 0.1402, 0.8128]], "relaxed_in": "r²SCAN", "starting_structure": "a calculated one from the Alexandria database"}, "values": {"refractive_index_at_long_wavelengths": 4.33, "electronic_permittivity": 18.8, "refractive_index_at_589_nm": 4.6, "refractive_index_at_589_nm_by_polarisation": {"at 5° from a": 4.28, "along b": 4.6, "nearly perpendicular to the ab plane": 4.93}, "birefringence_at_long_wavelengths": 0.704, "birefringence_at_589_nm": 0.645, "abbe_number": null, "onset_of_direct_absorption_at_1_per_μm_eV": 1.2, "onset_above_band_gap_eV": 0.47, "onset_of_direct_absorption_at_10_per_μm_eV": 1.47, "direct_absorption_at_589_nm_per_μm": 22, "efficiency_of_an_ideal_solar_cell_0.5_μm_thick_by_direct_absorption_percent": 16.4}, "ground_state": {"method": "r²SCAN", "program": "dft", "energy_above_hull_meV_per_atom": 20, "magnetic_order": "none"}, "notes_on_the_results": {"notes": ["Every transition is moved up by 0.42 eV, which makes the least direct gap 1.11 eV, as in HSE06. The band gap in HSE06 is 0.73 eV, and without phonons nothing is absorbed between the two.", "The transition across r²SCAN's least direct gap, at a point near k = (0.36, 0.01, 0.28), is forbidden or nearly so: its Kane energy 2|p|²/m is under 0.01 eV. The first transition at that point whose mean Kane energy is 1 eV or more lies 1.41 eV higher.", "Some polarisation reaches 1 per μm at 1.19 eV, and at 1.32 eV all of them do, a spread of 0.13 eV. The first polarisation lies along b and the last at 15° from a, 90° apart.", "Up to 8 eV, the mean ε₂, smoothed by 0.1 eV, has a peak of 29 at 4.2 eV.", "Light of 589 nm lies above the direct gap, so the index there is the real part of a complex one, which we haven't tested and which can change fast with the wavelength. The mean index rises by 0.2394 from 656 to 486 nm, for an Abbe number of 15.1, which doesn't count, since the crystal absorbs at or near those wavelengths.", "Sunlight (AM1.5G) offers 58.8 mA/cm² above the band gap of 0.73 eV, of which a film 500 nm thick on a mirror, with no reflection at its front, absorbs 40.0 by direct transitions. With only the radiative loss of a perfect absorber with that gap, a film's efficiency would be 16.4%. With so indirect a gap a real film also absorbs with a phonon's help, as silicon does, and could be far more efficient.", "The remaining notes are on the crystal's structure and ground state.", "In r²SCAN, a gap as narrow as this crystal's is often half the real one, or less."]}, "run_times": {"this_property": ["HSE06 single point with band energies (12 atoms, 72 k-points, bands at 10 k-points): 39 s on 16 vCPUs (AMD EPYC).", "r²SCAN single point with independent-particle optics (12 atoms, 144 k-points, 36-point k-mesh for the optics, 158 bands, k·p interpolation between the k-points): 90 s on 4 vCPUs (AMD EPYC).", "r²SCAN single point with independent-particle optics (12 atoms, 144 k-points, 1 k-point for the optics, 38 empty bands): 40 s on 4 vCPUs (AMD EPYC).", "Together these used 19 vCPU-minutes."]}}